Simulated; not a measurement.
{"formula": "Sb2CNS3F11", "space_group": "P-1", "property": "electric field gradients and quadrupole couplings", "method": {"name": "r²SCAN+rVV10", "program": "dft", "known_error": "In our tests on 74 crystals, none a known magnet or with a U, 83 quadrupole couplings lay typically 10% from the measured ones, but small ones can be far off, and in four salts with nearly degenerate d orbitals Fe's Mössbauer splittings were mostly 1.6 to 3 times too large."}, "notes": ["The gradients are for atoms at rest. Vzz is the tensor's principal value of largest size. A coupling is the size of eQVzz/h, for the isotope's tabulated quadrupole moment Q (Stone, IAEA, INDC(NDS)-0833, 2021). A site's number counts its element's sites in the structure's order.", "Spin–orbit coupling is left out, which can move the gradients at and beside Sb. In our tests it moved some heavy elements' by next to nothing, and Bi's in Bi₂Se₃ by over half.", "The gradients are those of the magnetic state, whose order, uneven filling of the orbitals or slight distortion can give a site a gradient or an asymmetry that the structure's symmetry forbids. Where it makes a site's atoms differ, the largest is given. An NQR line leaves out the hyperfine field of that order, which would split it.", "The remaining notes are on the crystal's structure and ground state.", "r²SCAN+rVV10 can choose the wrong magnetic order, or give one to a crystal that really has none."], "caution": "Some of these results are doubtful; see the notes after them.", "values": {"sites": {"Sb1": {"Vzz_1e21_V_per_m2": 12.0, "asymmetry": 0.32, "Vzz_axis": "towards a neighbouring F", "isotope": "121Sb", "quadrupole_coupling_size_MHz": 158, "highest_NQR_line_MHz": 46.4}, "Sb2": {"Vzz_1e21_V_per_m2": 12.8, "asymmetry": 0.23, "Vzz_axis": "towards a neighbouring F", "isotope": "121Sb", "quadrupole_coupling_size_MHz": 168, "highest_NQR_line_MHz": 49.9}, "C": {"Vzz_1e21_V_per_m2": -1.63, "asymmetry": 0.22}, "N": {"Vzz_1e21_V_per_m2": -7.19, "asymmetry": 0.23, "isotope": "14N", "quadrupole_coupling_size_MHz": 3.56, "highest_NQR_line_MHz": 2.87}, "S1": {"Vzz_1e21_V_per_m2": -20.0, "asymmetry": 0.98, "isotope": "33S", "quadrupole_coupling_size_MHz": 33.5, "highest_NQR_line_MHz": 19.3}, "S2": {"Vzz_1e21_V_per_m2": 23.2, "asymmetry": 0.64, "isotope": "33S", "quadrupole_coupling_size_MHz": 38.9, "highest_NQR_line_MHz": 20.7}, "S3": {"Vzz_1e21_V_per_m2": 20.1, "asymmetry": 0.84, "isotope": "33S", "quadrupole_coupling_size_MHz": 33.8, "highest_NQR_line_MHz": 18.8}, "F1": {"Vzz_1e21_V_per_m2": 16.6, "asymmetry": 0.06}, "F2": {"Vzz_1e21_V_per_m2": 16.6, "asymmetry": 0.03}, "F3": {"Vzz_1e21_V_per_m2": 16.2, "asymmetry": 0.03}, "F4": {"Vzz_1e21_V_per_m2": 17.0, "asymmetry": 0.05}, "F5": {"Vzz_1e21_V_per_m2": 17.3, "asymmetry": 0.04}, "F6": {"Vzz_1e21_V_per_m2": 16.6, "asymmetry": 0.21}, "F7": {"Vzz_1e21_V_per_m2": 17.0, "asymmetry": 0.09}, "F8": {"Vzz_1e21_V_per_m2": 15.4, "asymmetry": 0.08}, "F9": {"Vzz_1e21_V_per_m2": 16.9, "asymmetry": 0.04}, "F10": {"Vzz_1e21_V_per_m2": 15.9, "asymmetry": 0.04}, "F11": {"Vzz_1e21_V_per_m2": 16.4, "asymmetry": 0.12}}}, "structure": {"cell": {"a": 8.389, "b": 8.488, "c": 9.981, "alpha": 99.13, "beta": 102.88, "gamma": 118.53}, "sites": [["Sb", "2i", 0.0498, 0.1892, 0.2344], ["Sb", "2i", 0.2495, 0.8591, 0.2645], ["C", "2i", 0.4619, 0.4894, 0.9242], ["N", "2i", 0.4273, 0.3486, 0.8248], ["S", "2i", 0.3373, 0.5652, 0.6664], ["S", "2i", 0.3502, 0.3237, 0.6577], ["S", "2i", 0.4195, 0.6633, 0.8847], ["F", "2i", 0.0137, 0.2774, 0.7576], ["F", "2i", 0.0331, 0.945, 0.6378], ["F", "2i", 0.0737, 0.6806, 0.7384], ["F", "2i", 0.1582, 0.0123, 0.9216], ["F", "2i", 0.1686, 0.3156, 0.1144], ["F", "2i", 0.1946, 0.0555, 0.2074], ["F", "2i", 0.1868, 0.7458, 0.0681], ["F", "2i", 0.2779, 0.3681, 0.3944], ["F", "2i", 0.3111, 1.0001, 0.4533], ["F", "2i", 0.2985, 0.6845, 0.3257], ["F", "2i", 0.5021, 0.0247, 0.2699]], "relaxed_in": "r²SCAN+rVV10", "starting_structure": "a measured one from the Crystallography Open Database"}, "ground_state": {"method": "r²SCAN+rVV10", "program": "dft", "energy_above_hull_meV_per_atom": 83, "magnetic_order": "ferromagnetic", "kind_of_order_is_decided_in_this_method": false}, "notes_on_the_results": {"notes": ["By Löwdin's projections, Sb1's p orbital along the axis of Vzz holds 0.48 electrons, and the two across it 0.48 each on average; Sb2's p orbital along the axis of Vzz holds 0.49 electrons, and the two across it 0.48 each on average. These counts move charge from anions to cations, so they compare only between sites with like neighbours, and to about 0.03 electron. In our tests an imbalance of under 0.2 electron followed the gradient poorly.", "Where the asymmetry is near 1, Vzz's sign and axis say little.", "The remaining notes are on the crystal's structure and ground state.", "Its volume ends 6% smaller than in the measured structure from which it began. The calculation leaves out thermal and zero-point expansion.", "The magnetic order is undecided, since the lowest states are too close to rank with confidence.", "The gap depends on the order: in r²SCAN+rVV10 and on the same k-points, another state, with opposed spins and no net moment, has a gap that is 0.05 eV wider.", "Where a spin is spread over several atoms, as here, the gap in r²SCAN+rVV10 was typically about half of HSE06's in our tests."]}, "run_times": {"this_property": ["r²SCAN+rVV10 single point with electric field gradients (36 atoms, 80 k-points, spin-polarised): 57 s on 16 vCPUs (AMD EPYC).", "r²SCAN+rVV10 single point (36 atoms, 80 k-points, spin-polarised): 2.7 min on 16 vCPUs (Intel Xeon).", "Together these used 58 vCPU-minutes."]}}